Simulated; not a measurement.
{"formula": "Ba3Sr3Sb2N2", "space_group": "P6_3/mmc", "property": "Seebeck coefficient against doping and temperature", "of": {"carriers": "electrons"}, "method": {"name": "Boltzmann equation at a constant relaxation time, on HSE06's bands with spin–orbit coupling, as our own script fitted them to its levels and r²SCAN's", "program": "The DFT code and BoltzTraP2 26.3.1", "known_error": "In our tests on 16 doped crystals with gaps under 1 eV in r²SCAN, it missed 66 measured coefficients by 20 μV/K in the median, and nine in ten by under 70. Our checks add no k-points between the lines that a note describes, so a value can occasionally be off by several times what they show, above all where many bands cross near an edge, as in a supercell."}, "notes": ["Each mass is that of one parabolic band with as many electrons and the same conductivity or Seebeck coefficient.", "The values without an axis are for grains of all orientations side by side.", "While one sign of carrier conducts, the coefficient depends on how the relaxation time changes with energy, and not on its length. The second set of values has scattering in proportion to the density of states, which in doped crystals missed measurements by more, nearly always falling short, and sometimes had the wrong sign.", "Doping only moves the Fermi level in the static crystal's bands, which is crude at 10²¹ per cm³. Phonon drag and polarons are left out, and whether the crystal can be so doped or so heated isn't calculated.", "The remaining notes are on the crystal's structure and ground state.", "Without spin–orbit coupling, a narrow gap in r²SCAN+rVV10 of a compound of Sb, Te, Hg or Tl can be too wide as well as too narrow."], "values": {"net_doping_per_cm3": [1e+18, 1e+19, 1e+20, 1e+21], "seebeck_coefficient_microvolt_per_K": {"300 K": [-457, -264, -107, -40], "600 K": [-568, -372, -194, -76], "900 K": [-639, -443, -255, -106]}, "seebeck_coefficient_with_scattering_by_density_of_states_microvolt_per_K": {"300 K": [-397, -206, -57, -14], "600 K": [-492, -296, -118, -32], "900 K": [-550, -356, -170, -51]}, "seebeck_coefficient_by_axis_microvolt_per_K": {"a": {"300 K": [-464, -271, -115, -48], "600 K": [-583, -387, -209, -87], "900 K": [-657, -461, -272, -118]}, "c": {"300 K": [-447, -254, -93, -16], "600 K": [-544, -347, -166, -34], "900 K": [-600, -404, -215, -60]}}, "conductivity_over_relaxation_time_1e18_per_ohm_m_s": {"300 K": [0.056, 0.55, 5.0, 39], "600 K": [0.049, 0.49, 4.6, 37], "900 K": [0.044, 0.44, 4.3, 35]}, "conductivity_over_relaxation_time_by_axis_1e18_per_ohm_m_s": {"a": {"300 K": [0.049, 0.48, 4.6, 44], "600 K": [0.046, 0.46, 4.6, 44], "900 K": [0.045, 0.45, 4.5, 42]}, "c": {"300 K": [0.071, 0.69, 5.7, 28], "600 K": [0.055, 0.54, 4.8, 24], "900 K": [0.043, 0.42, 3.8, 21]}}, "undoped_seebeck_coefficient_microvolt_per_K": {"600 K": 171, "900 K": 57}, "undoped_seebeck_coefficient_with_scattering_by_density_of_states_microvolt_per_K": {"600 K": 713, "900 K": 432}, "undoped_seebeck_coefficient_by_axis_microvolt_per_K": {"a": {"600 K": 91, "900 K": -19}, "c": {"600 K": 284, "900 K": 184}}, "undoped_conductivity_over_relaxation_time_1e18_per_ohm_m_s": {"600 K": 2e-05, "900 K": 0.0022}, "undoped_conductivity_over_relaxation_time_by_axis_1e18_per_ohm_m_s": {"a": {"600 K": 1.7e-05, "900 K": 0.002}, "c": {"600 K": 2.5e-05, "900 K": 0.0024}}, "undoped_carriers_of_each_sign_per_cm3": {"600 K": 160000000000000.0, "900 K": 2.2e+16}, "fermi_level_above_the_conduction_band_bottom_eV": {"300 K": [-0.07, -0.01, 0.09, 0.32], "600 K": [-0.2, -0.08, 0.06, 0.31], "900 K": [-0.37, -0.19, 0.01, 0.29]}, "conductivity_mass_in_electron_masses": {"300 K": [0.5, 0.51, 0.56, 0.72], "600 K": [0.57, 0.58, 0.61, 0.76], "900 K": [0.64, 0.64, 0.66, 0.8]}, "seebeck_mass_in_electron_masses": {"300 K": [0.75, 0.76, 0.84, 1.3], "600 K": [0.89, 0.9, 0.98, 1.3], "900 K": [1.0, 1.0, 1.1, 1.3]}, "highest_power_factor_over_relaxation_time_1e10_W_per_m_K2_s": {"300 K": 7.6, "600 K": 23, "900 K": 41}, "doping_at_that_power_factor_per_cm3": {"300 K": 6e+20, "600 K": 6e+20, "900 K": 6e+20}, "seebeck_coefficient_at_that_power_factor_microvolt_per_K": {"300 K": -55, "600 K": -102, "900 K": -132}, "with_a_coefficient_of_at_least_100_microvolt_per_K": {"highest_power_factor_over_relaxation_time_1e10_W_per_m_K2_s": {"300 K": 5.7}, "doping_at_that_power_factor_per_cm3": {"300 K": 1e+20}, "seebeck_coefficient_at_that_power_factor_microvolt_per_K": {"300 K": -103}}, "gap_of_these_bands_eV": 1.25}, "structure": {"cell": {"a": 7.428, "c": 12.553}, "sites": [["Ba", "6h", 0.8277, 0.6554, 0.25], ["Sr", "6g", 0.5, 0, 0], ["Sb", "2a", 0, 0, 0], ["Sb", "2c", "1/3", "2/3", 0.25], ["N", "4f", "1/3", "2/3", 0.6147]], "relaxed_in": "r²SCAN+rVV10", "starting_structure": "a calculated one from the Materials Project"}, "ground_state": {"method": "r²SCAN+rVV10", "program": "dft", "energy_above_hull_meV_per_atom": 12, "magnetic_order": "none"}, "notes_on_the_results": {"notes": ["The bands are r²SCAN's, corrected by a fit to HSE06's own levels at 36 k-points. Near the edges the fit misses a point that is left out of it by about 5 meV, on average.", "The bands have a gap of 1.25 eV, against a gap of 0.94 eV in r²SCAN with spin–orbit coupling.", "The sums count the calculated bands' states within 1.2 eV of the band edges, with BoltzTraP2's limit on the Fermi function's argument (fd._FD_XMAX) set to 60. For the second set, our script finds the mean squared velocity at each energy in bins of 0.005 meV, on up to eight randomly shifted k-meshes.", "BoltzTraP2 interpolated the bands from 91 k-points that symmetry leaves distinct, and misses further points near the edges by about 2 meV. The crystal's lattice planes lie up to 12.6 Å apart, so each k-point near a band edge was put on a line of 12 across the zone, at right angles to those planes. As a check, the sums were repeated with lines of half as many, and with a Fourier series that is smoother from one line to the next, each time with other random shifts. That changes the given tables of Seebeck coefficients and conductivities by 5% or less, with a coefficient's size taken as at least 86 μV/K and at most 500.", "The undoped values hang on the gap, and the coefficient above all on the assumption that electrons and holes have the same relaxation time. At 600 and 900 K they hold only for a perfect crystal, since a real one's defects can outnumber so few carriers. At 300 K so few carriers cross the gap that they aren't given.", "The highest power factor is sought among the dopings of 10¹⁷ to 10²¹ per cm³ that give the coefficient the carriers' own sign, and leave the Fermi level within 0.5 eV of the gap. At 300 K its coefficient is under 100 μV/K in size, so the carriers' own conduction of heat would leave a poor thermoelectric."]}, "run_times": {"this_property": ["r²SCAN single point, 2 runs (20 atoms): 14 s (18 k-points) and 14 s (75 k-points) on 4 vCPUs (Intel Xeon 6975P-C).", "r²SCAN single point with band energies, 2 runs (20 atoms, 75 k-points): 14 s (bands at 3 k-points) and 87 s (bands at 48 k-points) on 4 vCPUs (Intel Xeon).", "r²SCAN+SOC single point with band energies, 5 runs (20 atoms, 48 k-points): from 23 s (bands at 6 k-points) to 1.8 min (bands at 61 k-points) on 16 vCPUs, summing to 4.1 min.", "Gaussian-process model of a hybrid's correction to the bands, 3 runs: 1 to 2 s each on 4 vCPUs (AMD EPYC), summing to 5 s.", "HSE06+SOC single point with band energies, 5 runs (20 atoms, 18 k-points, bands at 6 k-points, light settings): 3.3 to 4.6 min each on 16 vCPUs, summing to 20 min.", "BoltzTraP2, band interpolation and Boltzmann transport, 3 runs (20 atoms, 21 bands): from 10 s to 11 s (both of those: 91 irreducible k-points) on 4 vCPUs (AMD EPYC), summing to 31 s.", "Together these used 6.6 vCPU-hours."]}}